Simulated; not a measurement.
{"material": "amorphous SiO₂/largely crystalline HfO₂ with an oxide layer of 75% Rb and 25% Nb", "family": "dipole layers between amorphous silica and largely crystalline hafnia", "design": {"dopant": "Nb", "codopant": "Rb", "share": 75}, "added_cations_1e14_per_cm2": {"Nb": 1.81, "Rb": 5.44}, "method": "Learned potentials made this structure. NEP89 quenched the two films, and PET-MAD relaxed them, and then, with every mass set to 25 u, melted the middle of the stack at 5000 K, held it at 3200 K for 4.5 ps, cooled it to 1400 K in 9 ps and then to 100 K, and relaxed it. r²SCAN at 500 eV (PAW, Γ point, dipole correction) then relaxed it for up to 12 steps, towards 0.12 eV/Å. Atoms tagged 0 stayed where the potentials put them, and those tagged 2 moved as one body. The undoped stacks' and crystalline oxides' values were calculated beforehand in the DFT code, with the same PAW files. A threshold shift is the vacuum step of a blank, which is the same stack with a layer of HfO₂, less this stack's.", "check_against_measurements": "This method missed its check: for six elements, differences between mean shifts were 0.32 V off, where 0.25 was allowed and predicting no change gives 0.44. That supports a large change's direction, and not its size. The other quantities are unchecked. No measured shift was compared for Nb. No measured shift was compared for Rb.", "limits": "There is no silicon channel, gate metal or fixed charge, and the layer was put at the interface by hand. The potentials have no explicit long-range electrostatics. PET-MAD's energies favour large dipoles more than r²SCAN's do, so it probably exaggerates differences between layers. The slab's free faces can set its gap. The melt's height is fixed by an assumed volume for each oxide, which the added thickness mostly repeats.", "note": "This is one small glass. Its step scatters from glass to glass by 0.6 to 1.2 V, depending on the layer, so only the mean of many is a prediction. A state's shares are as the DFT code divides it among the atoms, and another division would give other shares.", "zero_of_the_shifts": "The blank only adds HfO₂ to HfO₂, which should shift nothing, yet its vacuum step lies 0.26 ± 0.05 V from that of the stack with no layer, for an unknown cause. So the zero of these shifts is unsure by about that much, and those from the blank were mostly more negative than the measured ones.", "threshold_shift_of_all_cells_V": {"mean": -1.664, "standard_error": 0.115, "cells": 126, "mean_from_the_stack_with_no_layer": -1.396}, "r2SCAN": {"vacuum_step_hafnia_less_silica_eV": -0.634, "slab_gap_eV": 2.867, "highest_filled_state_shares": {"Si": 0.06, "O": 0.94, "Hf": 0.0, "Rb": 0.0, "Nb": 0.0}, "lowest_empty_state_shares": {"Si": 0.02, "O": 0.32, "Hf": 0.0, "Rb": 0.0, "Nb": 0.65}, "threshold_shift_V": -1.145, "largest_force_left_eV_per_angstrom": 0.313, "dopants": {"Nb": {"effective_coordination_number": 4.44, "oxygen_bond_angstrom": 1.905, "share_of_its_oxygens_on_Si": 0.3, "share_of_its_oxygens_on_Hf": 0.6}, "Rb": {"effective_coordination_number": 5.75, "oxygen_bond_angstrom": 2.912, "share_of_its_oxygens_on_Si": 0.55, "share_of_its_oxygens_on_Hf": 0.48}}, "Si_O_Si_bridges": 44, "oxygens_on_one_Si": 8, "O_O_bonds": 0}, "structure_from_the_learned_potentials": {"cell_angstrom": [10.5, 10.5, 30.0], "elements": "Si O O Si O O O O O O O O O O Si O O O O Si O Si O Si O O O Si O O Si O Si Si O O O O O Si O O Si Si Si Si Si O O O O O O Si Si O O O Si Si Si Si O O O O O O Si Si O O O O O Hf O O Hf Hf O O O Hf Hf O Hf O Hf O O Hf O O O O O O O O O O Hf Hf O Hf O Hf Hf Hf O O Hf O O O O O O O O Hf O O O O O O Hf O O Hf O Hf Hf O Hf O Hf Hf Hf O O O Rb Rb O O O O O Nb Nb O Rb O O Rb Rb Rb", "tags": "0110000011001011011111110101001001100110111010111110011011000011000001101222211212122212221112222212212111211111211122111211212112221111222121221111111111111111", "positions_angstrom": [[5.218, 5.362, 8.199], [0.71, 9.262, 10.498], [8.151, 3.631, 9.278], [4.324, 3.213, 6.31], [1.137, 1.319, 6.126], [6.629, 0.207, 6.328], [0.399, 10.289, 8.28], [4.559, 6.758, 7.64], [10.186, 4.851, 10.153], [9.532, 6.733, 11.782], [2.836, 3.386, 5.668], [2.194, 7.564, 6.856], [10.252, 1.542, 12.728], [7.838, 1.337, 8.446], [1.521, 2.135, 9.366], [8.036, 6.274, 9.695], [4.456, 1.588, 6.439], [8.946, 8.727, 9.879], [3.688, 4.421, 11.74], [8.924, 2.472, 12.454], [5.402, 5.294, 9.817], [3.845, 10.313, 9.41], [2.599, 0.88, 9.379], [6.114, 2.597, 13.094], [0.028, 6.51, 5.707], [5.324, 8.888, 13.03], [10.154, 7.907, 7.861], [8.417, 7.443, 10.752], [5.563, 3.87, 5.434], [4.366, 4.037, 7.732], [10.186, 5.228, 11.714], [4.326, 9.26, 6.487], [7.028, 4.199, 6.136], [8.913, 5.034, 9.184], [7.116, 7.917, 11.508], [3.38, 8.829, 8.852], [7.637, 2.713, 6.344], [5.516, 1.123, 12.705], [2.545, 8.281, 14.908], [1.472, 2.885, 6.404], [1.882, 3.047, 10.64], [5.37, 6.273, 12.319], [4.655, 10.267, 12.529], [0.607, 7.782, 6.538], [2.302, 4.634, 10.875], [0.201, 0.11, 6.659], [6.307, 7.531, 12.88], [5.244, 3.176, 14.318], [9.345, 4.049, 12.48], [7.689, 2.323, 13.494], [3.342, 10.439, 13.49], [1.792, 2.91, 7.996], [9.182, 0.542, 6.347], [5.183, 4.948, 11.398], [8.734, 2.15, 9.519], [9.522, 5.233, 7.757], [6.129, 3.689, 11.875], [0.958, 9.454, 13.32], [10.381, 8.952, 9.093], [7.81, 1.194, 6.844], [5.103, 0.162, 6.88], [3.623, 8.076, 7.426], [10.366, 1.923, 9.463], [8.382, 1.786, 11.06], [5.194, 0.178, 8.488], [0.514, 9.245, 5.823], [6.644, 5.122, 7.431], [0.252, 3.848, 5.931], [9.777, 5.136, 6.17], [2.138, 9.799, 14.459], [1.242, 5.121, 12.145], [8.309, 4.967, 5.448], [2.707, 2.149, 19.736], [5.464, 8.428, 22.741], [5.466, 5.709, 22.557], [1.968, 6.964, 24.139], [1.967, 5.71, 22.557], [3.832, 5.648, 15.855], [8.973, 5.324, 20.349], [5.462, 1.708, 24.13], [7.212, 9.747, 20.842], [3.713, 0.415, 24.495], [5.376, 2.336, 19.295], [7.214, 9.546, 23.027], [0.215, 4.301, 23.045], [1.962, 3.183, 22.748], [3.744, 8.86, 19.265], [7.211, 2.855, 24.564], [8.961, 1.708, 24.133], [8.964, 3.186, 22.752], [0.846, 7.682, 17.42], [2.656, 7.094, 16.47], [3.746, 2.984, 16.946], [7.213, 8.11, 24.561], [1.958, 0.46, 22.544], [8.968, 5.714, 22.563], [8.961, 0.461, 22.544], [1.966, 8.43, 22.741], [7.548, 6.691, 19.777], [0.212, 2.855, 24.566], [5.463, 0.457, 22.543], [8.839, 4.206, 18.756], [3.714, 4.298, 23.037], [1.721, 0.676, 20.498], [0.268, 4.481, 20.957], [5.662, 5.714, 20.317], [3.716, 8.112, 24.56], [1.804, 5.673, 20.361], [5.067, 4.071, 16.096], [7.35, 2.871, 18.676], [7.425, 1.78, 20.622], [3.741, 4.765, 20.795], [5.465, 6.962, 24.14], [6.795, 3.424, 16.825], [3.836, 8.223, 17.394], [3.731, 10.145, 20.892], [7.211, 0.414, 24.5], [3.718, 5.667, 24.512], [8.406, 1.246, 18.354], [9.183, 9.171, 18.944], [1.597, 0.334, 15.492], [3.715, 9.546, 23.023], [7.164, 4.447, 20.917], [1.841, 9.884, 18.886], [7.215, 5.667, 24.517], [7.175, 8.344, 17.2], [8.965, 8.433, 22.749], [5.475, 10.007, 18.877], [8.949, 0.497, 20.234], [5.465, 3.182, 22.746], [0.222, 5.667, 24.52], [1.961, 1.708, 24.132], [10.429, 6.769, 19.915], [3.717, 3.568, 18.87], [5.681, 0.74, 20.472], [0.042, 1.64, 20.202], [0.216, 9.548, 23.025], [0.21, 0.413, 24.5], [8.967, 6.965, 24.145], [7.037, 8.506, 19.036], [7.214, 4.3, 23.042], [0.227, 9.622, 20.91], [3.712, 2.856, 24.561], [0.219, 8.111, 24.559], [2.75, 7.64, 11.665], [9.15, 9.497, 15.659], [8.837, 9.592, 12.637], [4.243, 10.13, 10.967], [2.224, 4.975, 18.568], [2.286, 7.592, 19.953], [5.314, 4.902, 18.544], [10.33, 10.184, 12.059], [0.44, 8.434, 19.116], [2.426, 5.696, 9.761], [0.552, 2.298, 17.487], [5.18, 7.602, 19.887], [7.099, 7.229, 14.182], [8.199, 6.004, 16.329], [5.423, 10.02, 15.965], [2.334, 2.742, 13.807]]}, "structure_after_r2SCAN": {"cell_angstrom": [10.5, 10.5, 30.0], "elements": "Si O O Si O O O O O O O O O O Si O O O O Si O Si O Si O O O Si O O Si O Si Si O O O O O Si O O Si Si Si Si Si O O O O O O Si Si O O O Si Si Si Si O O O O O O Si Si O O O O O Hf O O Hf Hf O O O Hf Hf O Hf O Hf O O Hf O O O O O O O O O O Hf Hf O Hf O Hf Hf Hf O O Hf O O O O O O O O Hf O O O O O O Hf O O Hf O Hf Hf O Hf O Hf Hf Hf O O O Rb Rb O O O O O Nb Nb O Rb O O Rb Rb Rb", "tags": "0110000011001011011111110101001001100110111010111110011011000011000001101222211212122212221112222212212111211111211122111211212112221111222121221111111111111111", "positions_angstrom": [[5.218, 5.362, 8.199], [0.772, 9.198, 10.47], [8.206, 3.63, 9.307], [4.324, 3.213, 6.31], [1.137, 1.319, 6.126], [6.629, 0.207, 6.328], [0.399, 10.289, 8.28], [4.559, 6.758, 7.64], [10.308, 4.856, 10.114], [9.697, 6.709, 11.795], [2.836, 3.386, 5.668], [2.194, 7.564, 6.856], [10.396, 1.519, 12.678], [7.838, 1.337, 8.446], [1.537, 2.132, 9.361], [8.122, 6.252, 9.767], [4.456, 1.588, 6.439], [8.975, 8.714, 9.912], [3.839, 4.318, 11.721], [9.079, 2.455, 12.428], [5.488, 5.278, 9.801], [3.851, 10.322, 9.399], [2.593, 0.864, 9.351], [6.319, 2.685, 13.124], [0.028, 6.51, 5.707], [5.463, 9.011, 12.918], [10.154, 7.907, 7.861], [8.537, 7.415, 10.816], [5.563, 3.87, 5.434], [4.366, 4.037, 7.732], [10.349, 5.207, 11.679], [4.326, 9.26, 6.487], [7.028, 4.199, 6.136], [8.982, 5.022, 9.208], [7.29, 7.868, 11.648], [3.38, 8.829, 8.852], [7.637, 2.713, 6.344], [5.735, 1.263, 12.549], [3.048, 8.41, 14.763], [1.472, 2.885, 6.404], [1.941, 3.025, 10.634], [5.334, 6.375, 12.219], [4.839, 10.421, 12.458], [0.607, 7.782, 6.538], [2.45, 4.577, 10.872], [0.201, 0.11, 6.659], [6.29, 7.558, 12.889], [5.527, 3.19, 14.425], [9.514, 4.03, 12.445], [7.886, 2.354, 13.512], [3.612, 10.698, 13.481], [1.792, 2.91, 7.996], [9.182, 0.542, 6.347], [5.287, 4.98, 11.392], [8.755, 2.135, 9.522], [9.522, 5.233, 7.757], [6.333, 3.851, 11.963], [1.334, 9.527, 13.267], [10.381, 8.952, 9.093], [7.81, 1.194, 6.844], [5.103, 0.162, 6.88], [3.623, 8.076, 7.426], [10.388, 1.924, 9.456], [8.441, 1.782, 11.071], [5.194, 0.178, 8.488], [0.514, 9.245, 5.823], [6.644, 5.122, 7.431], [0.252, 3.848, 5.931], [9.777, 5.136, 6.17], [2.5, 9.909, 14.416], [1.402, 5.114, 12.12], [8.309, 4.967, 5.448], [4.114, 1.704, 20.336], [6.194, 8.259, 22.762], [6.196, 5.54, 22.578], [2.698, 6.795, 24.16], [2.697, 5.541, 22.578], [4.171, 5.517, 15.97], [9.673, 5.169, 20.358], [6.192, 1.539, 24.151], [7.936, 9.649, 20.84], [4.442, 0.246, 24.516], [6.251, 2.176, 19.128], [7.943, 9.377, 23.048], [0.945, 4.132, 23.066], [2.692, 3.014, 22.769], [4.492, 8.666, 19.213], [7.941, 2.686, 24.585], [9.691, 1.539, 24.154], [9.694, 3.018, 22.773], [1.537, 7.598, 17.393], [3.248, 7.21, 16.317], [4.339, 2.799, 17.145], [7.943, 7.941, 24.582], [2.688, 0.291, 22.565], [9.698, 5.545, 22.584], [9.691, 0.292, 22.565], [2.696, 8.261, 22.762], [8.261, 6.564, 19.863], [0.942, 2.686, 24.587], [6.192, 0.288, 22.564], [9.546, 4.11, 18.723], [4.444, 4.129, 23.058], [2.553, 0.466, 20.538], [0.936, 4.32, 21.007], [6.381, 5.562, 20.35], [4.446, 7.943, 24.58], [2.5, 5.47, 20.43], [5.534, 4.009, 16.295], [8.124, 2.711, 18.543], [8.172, 1.631, 20.539], [4.486, 4.609, 20.864], [6.195, 6.793, 24.161], [7.399, 3.394, 16.767], [4.519, 8.212, 17.261], [4.462, 9.726, 20.952], [7.941, 0.245, 24.521], [4.448, 5.498, 24.533], [9.252, 1.123, 18.284], [9.938, 9.048, 19.009], [1.903, 0.36, 15.502], [4.445, 9.378, 23.044], [7.878, 4.291, 20.927], [2.609, 9.72, 18.896], [7.945, 5.498, 24.538], [7.942, 8.212, 17.256], [9.695, 8.264, 22.77], [6.184, 9.875, 18.904], [9.708, 0.398, 20.238], [6.195, 3.013, 22.766], [0.952, 5.498, 24.541], [2.691, 1.539, 24.152], [11.158, 6.611, 19.933], [4.468, 3.286, 19.109], [6.317, 0.651, 20.459], [0.919, 1.452, 20.133], [0.946, 9.379, 23.046], [0.94, 0.244, 24.521], [9.697, 6.796, 24.166], [7.762, 8.368, 19.1], [7.944, 4.132, 23.063], [1.03, 9.43, 20.93], [4.442, 2.687, 24.582], [0.949, 7.942, 24.58], [2.862, 7.656, 11.594], [9.879, 9.813, 16.132], [9.145, 9.471, 12.784], [4.288, 10.211, 10.945], [2.75, 4.347, 18.867], [3.041, 7.324, 19.801], [5.86, 4.748, 18.578], [10.556, 10.144, 12.1], [1.187, 8.275, 19.166], [2.609, 5.636, 9.757], [1.232, 2.423, 17.489], [5.926, 7.415, 19.805], [6.864, 7.206, 14.284], [8.639, 6.005, 15.941], [6.248, 9.688, 15.763], [2.647, 2.885, 13.99]]}, "run_times": ["melt and quench of 2 cells with the learned potential PET-MAD, 64 runs (160 atoms): 2,134 to 6,205 s each on 4 vCPUs (AMD EPYC, Intel Xeon).", "r²SCAN relaxation, 126 runs (160 atoms): 122 to 906 s each on 16 vCPUs (AMD EPYC, Intel Xeon).", "HSE06 single point, 4 runs (160 atoms): 405 to 897 s each on 16 vCPUs (AMD EPYC, Intel Xeon)."]}